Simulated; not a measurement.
{"formula": "La12Co6Au", "space_group": "Im-3", "property": "plasma frequency and Fermi velocity", "method": {"name": "r²SCAN", "program": "The DFT code and BoltzTraP2 26.3.1", "known_error": "In our tests on 28 metals, its plasma frequencies missed the measured ones by 13% in the median and were mostly too high, most of all in the magnets Fe and FeSn, at 1.7 and 2.6 times the measured."}, "notes": ["BoltzTraP2 interpolated the bands from 3729 irreducible k-points. The sums over the Fermi surface are at 300 K, without spin–orbit coupling, averaged over magnetic domains. The plasma frequency is Drude's, unscreened. All electrons are taken to have one mean free path λ, which isn't calculated. Correlations that make electrons heavier are left out.", "These are the figures of the magnetic order that is given, and can change much with that order.", "The remaining notes are on the crystal's structure and ground state.", "r²SCAN puts the magnetic metals Cr, Fe and Co too low in energy beside many of their compounds, so one that has been made can seem unstable, most of all where that element is among its competing phases.", "r²SCAN can give a metal moments that are too large, or that the real one lacks, and can choose the wrong order."], "caution": "The crystal's structure or ground state is in some doubt; see the notes after the results.", "structure": {"cell": {"a": 10.1}, "sites": [["La", "24g", 0, 0.1913, 0.3077], ["Co", "12e", 0.1128, 0, 0.5], ["Au", "2a", 0, 0, 0]], "relaxed_in": "r²SCAN", "starting_structure": "a calculated one from the Alexandria database"}, "values": {"plasma_frequency_eV": 1.96, "rms_fermi_velocity_1e5_m_per_s": 2.11, "resistivity_times_mean_free_path_1e-16_ohm_m2": 30.1, "spin_polarisation_of_current_percent": 5}, "ground_state": {"method": "r²SCAN", "program": "dft", "energy_above_hull_meV_per_atom": 80, "magnetic_order": "ferrimagnetic", "kind_of_order_is_decided_in_this_method": false}, "notes_on_the_results": {"notes": ["The mean plasma frequency is 1.42 eV for the majority spin and 1.36 eV for the minority spin, which add in squares. In these sums the two spins have 0.43 and 0.46 states per eV and atom, with root-mean-square velocities of 2.20 and 2.03 × 10⁵ m/s. With one relaxation time, the current's spin polarisation is 5%, in favour of the majority spin.", "The remaining notes are on the crystal's structure and ground state.", "The magnetic order is undecided, since the lowest states are too close to rank with confidence.", "A non-collinear magnetic order, of which none was calculated, is likely to be lower."]}, "run_times": {"this_property": ["r²SCAN single point with band energies, 25 runs (19 atoms, 6×6×6 k-mesh, spin-polarised): from 80 s (bands at 46 k-points) to 4.0 min (bands at 320 k-points) on 16 vCPUs, summing to 67 min.", "BoltzTraP2, band interpolation and Boltzmann transport, 5 runs (19 atoms): from 5 s (25 bands, 95 irreducible k-points) to 14 s (25 bands, 1,245 irreducible k-points) on 4 vCPUs (AMD EPYC), summing to 37 s.", "BoltzTraP2, band interpolation and Boltzmann transport (19 atoms, 25 bands, 3,729 irreducible k-points): 56 s on 32 vCPUs (AMD EPYC).", "Together these used 18 vCPU-hours."]}}